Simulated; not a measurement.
{"material": "amorphous SiO₂/largely crystalline HfO₂ with an oxide layer of 75% Sn and 25% Sr", "family": "dipole layers between amorphous silica and largely crystalline hafnia", "design": {"dopant": "Sr", "codopant": "Sn", "share": 75}, "added_cations_1e14_per_cm2": {"Sn": 5.44, "Sr": 1.81}, "method": "Learned potentials made this structure. NEP89 quenched the two films, and PET-MAD relaxed them, and then, with every mass set to 25 u, melted the middle of the stack at 5000 K, held it at 3200 K for 4.5 ps, cooled it to 1400 K in 9 ps and then to 100 K, and relaxed it. r²SCAN at 500 eV (PAW, Γ point, dipole correction) then relaxed it for up to 12 steps, towards 0.12 eV/Å. Atoms tagged 0 stayed where the potentials put them, and those tagged 2 moved as one body. The undoped stacks' and crystalline oxides' values were calculated beforehand in the DFT code, with the same PAW files. A threshold shift is the vacuum step of a blank, which is the same stack with a layer of HfO₂, less this stack's.", "check_against_measurements": "This method missed its check: for six elements, differences between mean shifts were 0.32 V off, where 0.25 was allowed and predicting no change gives 0.44. That supports a large change's direction, and not its size. The other quantities are unchecked. No measured shift was compared for Sn. Measured with Sr alone, in other stacks: the most negative of five caps of unknown dose (Kirsch et al., Applied Physics Letters, 2008), whose shifts were 0.25 to 0.6 V in size (Sivasubramani et al., VLSI Symposium 2007).", "limits": "There is no silicon channel, gate metal or fixed charge, and the layer was put at the interface by hand. The potentials have no explicit long-range electrostatics. PET-MAD's energies favour large dipoles more than r²SCAN's do, so it probably exaggerates differences between layers. The slab's free faces can set its gap. The melt's height is fixed by an assumed volume for each oxide, which the added thickness mostly repeats.", "note": "This is one small glass. Its step scatters from glass to glass by 0.6 to 1.2 V, depending on the layer, so only the mean of many is a prediction. A state's shares are as the DFT code divides it among the atoms, and another division would give other shares.", "zero_of_the_shifts": "The blank only adds HfO₂ to HfO₂, which should shift nothing, yet its vacuum step lies 0.26 ± 0.05 V from that of the stack with no layer, for an unknown cause. So the zero of these shifts is unsure by about that much, and those from the blank were mostly more negative than the measured ones.", "threshold_shift_of_all_cells_V": {"mean": -0.288, "standard_error": 0.073, "cells": 123, "mean_from_the_stack_with_no_layer": -0.022}, "r2SCAN": {"vacuum_step_hafnia_less_silica_eV": -2.525, "slab_gap_eV": 2.788, "highest_filled_state_shares": {"O": 0.96, "Si": 0.02, "Hf": 0.0, "Sn": 0.01, "Sr": 0.0}, "lowest_empty_state_shares": {"O": 0.58, "Si": 0.02, "Hf": 0.08, "Sn": 0.32, "Sr": 0.01}, "threshold_shift_V": 0.629, "largest_force_left_eV_per_angstrom": 0.53, "dopants": {"Sn": {"effective_coordination_number": 5.1, "oxygen_bond_angstrom": 2.039, "share_of_its_oxygens_on_Si": 0.5, "share_of_its_oxygens_on_Hf": 0.42}, "Sr": {"effective_coordination_number": 6.65, "oxygen_bond_angstrom": 2.632, "share_of_its_oxygens_on_Si": 0.33, "share_of_its_oxygens_on_Hf": 0.67}}, "Si_O_Si_bridges": 41, "oxygens_on_one_Si": 14, "O_O_bonds": 0}, "structure_from_the_learned_potentials": {"cell_angstrom": [10.5, 10.5, 29.0], "elements": "O O O O Si Si O Si Si Si Si O O Si O O O O Si O O O Si O O O Si Si O Si Si Si Si O O O O Si O O O Si O Si O O O O Si O O O O O O Si Si O Si O O O O O Si O O O O Si O O Hf O O O O O O O O O O O O O O Hf O Hf O Hf O O Hf O O O O O Hf Hf O Hf O O O O O Hf O Hf Hf Hf O Hf O Hf O Hf O O O O O O Hf Hf Hf O Hf O O O Hf Hf Hf O O O O Hf Hf O Sn Sn O Sn O O Sr Sn O O Sn O O O Sr O O O Sn O O O", "tags": "1110011010111111010010010010010001010111011110111000001101001110101001011121111211222112221122121211212122222221122212121212111222121121211211121111111111111111111111", "positions_angstrom": [[1.516, 3.654, 10.955], [9.925, 0.695, 14.358], [1.805, 1.7, 13.748], [1.158, 9.436, 7.235], [10.282, 9.322, 8.041], [6.268, 4.58, 10.097], [3.682, 2.053, 11.82], [3.871, 9.848, 6.549], [0.284, 1.463, 13.229], [7.702, 5.45, 6.5], [3.572, 0.31, 9.414], [4.704, 7.056, 10.978], [0.868, 6.3, 10.776], [8.799, 3.448, 13.828], [0.608, 7.072, 13.47], [10.2, 3.0, 13.112], [6.388, 6.367, 6.301], [1.356, 8.802, 11.592], [8.786, 3.986, 8.893], [4.925, 8.612, 6.379], [10.224, 4.469, 9.338], [4.45, 1.598, 8.87], [5.206, 7.167, 7.062], [8.246, 10.231, 12.312], [5.641, 7.363, 8.627], [8.546, 9.056, 5.461], [4.592, 5.758, 11.96], [4.771, 2.083, 7.357], [7.656, 3.997, 5.766], [1.177, 4.887, 9.974], [1.164, 9.407, 5.623], [3.706, 4.853, 7.957], [9.131, 0.048, 5.864], [5.057, 4.696, 8.967], [3.899, 6.18, 7.022], [7.57, 3.581, 9.964], [9.299, 10.493, 7.494], [7.265, 0.779, 13.082], [7.489, 7.972, 13.408], [5.4, 4.404, 11.474], [9.624, 7.906, 7.58], [0.439, 7.446, 11.86], [3.046, 5.434, 12.144], [8.024, 8.641, 12.009], [4.283, 10.227, 10.748], [0.422, 7.996, 5.215], [2.029, 0.481, 9.914], [6.991, 6.024, 10.362], [6.079, 7.34, 10.16], [3.931, 3.467, 7.125], [6.352, 2.299, 7.225], [4.395, 0.877, 6.314], [0.125, 0.099, 5.157], [2.744, 9.601, 5.364], [0.104, 3.154, 17.713], [0.921, 10.144, 10.747], [9.46, 7.758, 5.945], [6.949, 8.552, 10.785], [7.792, 2.586, 6.571], [8.871, 6.288, 5.724], [7.772, 2.266, 13.471], [5.997, 0.992, 12.155], [8.262, 4.892, 13.436], [8.246, 1.367, 5.582], [4.425, 0.665, 12.091], [8.867, 2.793, 7.782], [0.278, 0.701, 11.807], [2.251, 5.004, 8.656], [7.91, 5.144, 8.106], [9.716, 4.144, 16.765], [3.472, 9.816, 8.137], [10.4, 9.559, 9.623], [1.882, 2.175, 18.55], [8.296, 6.59, 15.626], [1.52, 9.386, 23.84], [6.681, 9.944, 16.902], [0.945, 0.254, 18.944], [2.98, 3.836, 18.008], [6.047, 7.623, 18.445], [6.762, 5.888, 23.843], [3.332, 9.338, 20.081], [3.188, 5.916, 20.019], [1.834, 7.636, 22.023], [9.578, 9.391, 23.79], [9.574, 5.895, 23.797], [8.534, 7.484, 18.294], [0.535, 2.499, 20.062], [5.615, 0.638, 23.411], [4.365, 4.146, 21.83], [8.207, 5.892, 22.321], [5.82, 7.421, 15.51], [4.457, 7.522, 19.735], [4.364, 0.639, 21.825], [7.09, 4.14, 22.027], [7.012, 5.86, 18.561], [7.089, 0.64, 22.027], [3.354, 7.71, 18.059], [4.32, 5.898, 23.788], [0.952, 8.102, 18.824], [8.898, 0.555, 17.825], [5.619, 4.14, 23.414], [4.651, 0.782, 19.791], [7.089, 7.64, 22.029], [4.13, 4.158, 16.061], [1.838, 0.638, 22.023], [9.617, 0.64, 21.837], [9.576, 2.39, 23.792], [6.763, 9.39, 23.843], [1.835, 4.142, 22.017], [2.952, 9.388, 22.307], [4.322, 9.391, 23.78], [9.736, 0.811, 19.769], [2.357, 9.484, 17.987], [0.372, 0.638, 23.418], [9.616, 4.142, 21.838], [5.614, 7.639, 23.415], [1.403, 0.861, 16.551], [0.373, 4.139, 23.418], [8.521, 4.452, 17.871], [0.37, 7.637, 23.421], [9.209, 8.984, 15.712], [1.519, 5.885, 23.841], [8.837, 9.418, 20.104], [1.519, 2.392, 23.834], [5.754, 5.738, 20.102], [3.172, 2.411, 20.208], [4.473, 4.124, 19.552], [2.955, 5.89, 22.31], [8.205, 9.39, 22.319], [4.322, 2.391, 23.779], [9.7, 4.009, 19.687], [6.763, 2.39, 23.838], [6.016, 9.833, 19.805], [6.006, 4.289, 15.315], [8.207, 2.39, 22.317], [9.888, 7.383, 19.728], [2.954, 2.391, 22.305], [0.407, 5.619, 19.213], [8.469, 2.388, 20.146], [9.617, 7.637, 21.837], [8.463, 5.742, 20.194], [1.848, 6.333, 17.756], [7.355, 9.187, 18.544], [4.364, 7.638, 21.827], [3.105, 0.776, 15.105], [6.797, 5.899, 14.444], [1.197, 7.793, 16.337], [7.133, 8.847, 15.271], [3.916, 10.398, 13.448], [3.083, 3.906, 14.418], [3.405, 7.593, 14.642], [2.633, 3.512, 12.577], [6.867, 0.183, 14.529], [9.038, 3.347, 15.502], [10.062, 0.21, 16.248], [0.182, 5.392, 16.369], [9.39, 7.879, 11.619], [5.503, 4.681, 17.83], [6.684, 2.002, 16.47], [4.301, 2.064, 15.968], [3.404, 0.749, 18.236], [3.216, 9.573, 16.079], [10.163, 7.123, 15.27], [3.084, 5.836, 16.288], [5.167, 6.221, 13.376], [5.616, 2.42, 19.313]]}, "structure_after_r2SCAN": {"cell_angstrom": [10.5, 10.5, 29.0], "elements": "O O O O Si Si O Si Si Si Si O O Si O O O O Si O O O Si O O O Si Si O Si Si Si Si O O O O Si O O O Si O Si O O O O Si O O O O O O Si Si O Si O O O O O Si O O O O Si O O Hf O O O O O O O O O O O O O O Hf O Hf O Hf O O Hf O O O O O Hf Hf O Hf O O O O O Hf O Hf Hf Hf O Hf O Hf O Hf O O O O O O Hf Hf Hf O Hf O O O Hf Hf Hf O O O O Hf Hf O Sn Sn O Sn O O Sr Sn O O Sn O O O Sr O O O Sn O O O", "tags": "1110011010111111010010010010010001010111011110111000001101001110101001011121111211222112221122121211212122222221122212121212111222121121211211121111111111111111111111", "positions_angstrom": [[1.761, 3.605, 10.858], [10.207, 0.567, 14.294], [2.077, 1.318, 13.294], [1.158, 9.436, 7.235], [10.282, 9.322, 8.041], [6.242, 4.49, 10.075], [4.004, 1.946, 11.557], [3.871, 9.848, 6.549], [0.485, 1.341, 13.1], [7.702, 5.45, 6.5], [3.652, 0.273, 9.425], [4.576, 6.863, 10.937], [1.085, 6.212, 10.818], [9.148, 3.401, 13.592], [0.642, 7.014, 13.414], [10.66, 2.971, 13.108], [6.388, 6.367, 6.301], [1.364, 8.772, 11.593], [8.786, 3.986, 8.893], [4.925, 8.612, 6.379], [10.222, 4.43, 9.429], [4.45, 1.598, 8.87], [5.206, 7.167, 7.062], [8.464, 10.031, 12.174], [5.641, 7.363, 8.627], [8.546, 9.056, 5.461], [4.677, 5.634, 12.024], [4.771, 2.083, 7.357], [7.656, 3.997, 5.766], [1.232, 4.824, 9.961], [1.164, 9.407, 5.623], [3.706, 4.853, 7.957], [9.131, 0.048, 5.864], [5.048, 4.674, 8.956], [3.899, 6.18, 7.022], [7.569, 3.54, 9.94], [9.299, 10.493, 7.494], [7.606, 0.732, 12.846], [7.91, 7.846, 13.38], [5.364, 4.264, 11.444], [9.624, 7.906, 7.58], [0.52, 7.367, 11.815], [3.243, 5.223, 12.647], [8.184, 8.467, 11.876], [4.492, 10.106, 10.651], [0.422, 7.996, 5.215], [2.142, 0.415, 10.007], [6.92, 5.943, 10.382], [5.986, 7.246, 10.179], [3.931, 3.467, 7.125], [6.352, 2.299, 7.225], [4.395, 0.877, 6.314], [0.125, 0.099, 5.157], [2.744, 9.601, 5.364], [0.41, 2.958, 17.48], [0.953, 10.105, 10.726], [9.46, 7.758, 5.945], [6.897, 8.395, 10.886], [7.792, 2.586, 6.571], [8.871, 6.288, 5.724], [8.285, 2.172, 13.018], [6.345, 0.938, 11.909], [8.569, 4.816, 13.172], [8.246, 1.367, 5.582], [4.772, 0.597, 11.936], [8.867, 2.793, 7.782], [0.195, 0.694, 11.66], [2.251, 5.004, 8.656], [7.91, 5.144, 8.106], [10.041, 3.964, 16.51], [3.472, 9.816, 8.137], [10.438, 9.534, 9.608], [2.264, 1.911, 18.08], [8.685, 6.137, 15.575], [1.907, 8.986, 23.544], [6.874, 9.813, 16.81], [0.985, -0.241, 18.05], [3.238, 3.694, 17.871], [6.435, 7.236, 18.091], [7.15, 5.487, 23.546], [3.646, 8.939, 19.862], [3.569, 5.599, 19.674], [2.222, 7.235, 21.727], [9.965, 8.99, 23.494], [9.961, 5.495, 23.501], [8.927, 7.13, 18.055], [0.922, 1.954, 19.638], [6.002, 0.238, 23.115], [4.752, 3.745, 21.534], [8.594, 5.491, 22.025], [6.241, 7.432, 15.353], [4.891, 7.256, 19.438], [4.752, 0.238, 21.529], [7.477, 3.74, 21.731], [7.406, 5.506, 18.298], [7.476, 0.239, 21.73], [3.811, 7.35, 17.721], [4.708, 5.498, 23.492], [1.418, 7.611, 18.696], [9.114, 0.5, 17.565], [6.006, 3.739, 23.118], [4.927, 0.346, 19.486], [7.476, 7.24, 21.733], [4.609, 3.896, 15.847], [2.225, 0.238, 21.727], [10.004, 0.239, 21.54], [9.964, 1.989, 23.496], [7.151, 8.99, 23.547], [2.222, 3.742, 21.721], [3.34, 8.987, 22.011], [4.709, 8.99, 23.484], [10.051, 0.434, 19.42], [2.63, 8.988, 17.608], [0.759, 0.237, 23.122], [10.003, 3.742, 21.542], [6.001, 7.239, 23.119], [1.761, 1.349, 16.137], [0.76, 3.738, 23.122], [8.846, 4.111, 17.657], [0.757, 7.236, 23.125], [9.497, 8.858, 15.723], [1.906, 5.484, 23.545], [9.147, 9.061, 19.807], [1.906, 1.991, 23.538], [6.116, 5.391, 19.816], [3.565, 2.043, 19.904], [4.864, 3.728, 19.325], [3.342, 5.489, 22.013], [8.592, 8.989, 22.023], [4.709, 1.99, 23.483], [10.076, 3.609, 19.392], [7.15, 1.989, 23.542], [6.241, 9.262, 19.566], [6.32, 4.262, 15.013], [8.594, 1.989, 22.021], [10.279, 6.964, 19.467], [3.341, 1.991, 22.009], [0.798, 5.196, 19.076], [8.838, 1.991, 19.879], [10.004, 7.236, 21.541], [8.829, 5.342, 19.917], [2.367, 5.82, 17.68], [7.667, 8.811, 18.268], [4.751, 7.238, 21.531], [3.441, 0.93, 14.892], [7.196, 5.893, 14.254], [1.584, 7.59, 16.207], [7.431, 8.949, 15.073], [4.423, 10.451, 13.396], [3.587, 2.984, 14.299], [3.754, 7.488, 14.572], [2.851, 3.226, 12.448], [7.251, 0.279, 14.378], [9.293, 3.239, 15.266], [10.559, 0.114, 16.174], [0.566, 5.2, 16.259], [9.478, 7.664, 11.369], [5.92, 4.205, 17.6], [7.132, 1.872, 16.65], [4.731, 1.842, 16.19], [3.556, 0.294, 18.046], [3.144, 9.584, 15.718], [10.433, 6.996, 15.284], [3.408, 5.465, 15.983], [5.559, 6.276, 13.192], [5.98, 1.968, 19.075]]}, "run_times": ["melt and quench of 2 cells with the learned potential PET-MAD, 64 runs (166 atoms): 2,169 to 5,450 s each on 4 vCPUs (AMD EPYC, Intel Xeon).", "r²SCAN relaxation, 127 runs (166 atoms): 110 to 1,096 s each on 16 vCPUs (AMD EPYC, Intel Xeon).", "HSE06 single point, 4 runs (166 atoms): 696 to 1,161 s each on 16 vCPUs (Intel Xeon)."]}